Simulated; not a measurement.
{"formula": "SrRhIrGa2", "space_group": "I-4m2", "property": "orbital make-up of the electronic states", "method": {"name": "r²SCAN, with Löwdin's projections of the states", "program": "our DFT code", "known_error": "In our tests on 61 crystals, our DFT code and VASP agreed within 0.05 eV on a centre and 1 point on a share nine times in ten, but another choice of orbitals often changes a share by 10 to 60% of itself, and typically moves a centre by 0.1 eV, or by 0.3 for an early metal's d and 0.7 for a metal's p."}, "notes": ["Our DFT code projects the states on free atoms' orbitals, made orthogonal by Löwdin's method, and our own script averages over energy, so counts and shares are approximate.", "A shell's centre is the mean energy of the middle 80% of its filled states, over all its element's atoms, and its marks are the means around their 10% and 90% points. Its count includes its share of the bonds, so a formally empty shell has one too.", "Energies are from the Fermi level, and states are counted down to −12 eV, or −17 for Ga 4s and Ga 4p. A shell may have gaps between its marks, so its centre is a mean and needn't be a level. Weight in a distant band can pull a mark far out, and the centre too.", "Densities of states are of both spins, and are converged to about 5%, except beside narrow peaks and in dips. Those at the Fermi level are averaged over about 0.1 eV, so beside a steep edge they take in its tail.", "The rest of the states lies in shells that aren't named, such as most elements' outer s, or in no orbital, as between the atoms. Most metals' empty p shells aren't projected on, so their neighbours' counts and shares take in part of that weight.", "The empty d shell of Sr is projected on for the shares, and not for the counts.", "The d shell of Sr is wide enough to take in part of the neighbours' states, so its weight at the Fermi level can be too high.", "These states are calculated without spin–orbit coupling, which would split Ir 5d."], "values": {"filled_shells": {"Rh 4d": {"electrons_per_atom": 8.5, "centre_eV": -2.39, "lower_mark_eV": -4.3, "upper_mark_eV": -1.2}, "Ir 5d": {"electrons_per_atom": 8.2, "centre_eV": -2.61, "lower_mark_eV": -4.5, "upper_mark_eV": -1.2}, "Ga 4s": {"electrons_per_atom": 1.2, "centre_eV": -6.97, "lower_mark_eV": -8.5, "upper_mark_eV": -2.8}, "Ga 4p": {"electrons_per_atom": 2.3, "centre_eV": -3.02, "lower_mark_eV": -5.7, "upper_mark_eV": -0.9}}, "states_at_the_fermi_level_per_eV_per_atom": 0.2, "mean_states_per_eV_per_atom_in_ranges_from_the_fermi_level": {"−1.5 to 0 eV": 0.58, "−0.3 to 0 eV": 0.14, "0 to 0.3 eV": 0.46, "0 to 1.5 eV": 0.48}, "shares_at_the_fermi_level_percent": {"Ga 4p": 47, "Ir 5d": 14, "Sr 4d": 14, "Rh 4d": 11, "Ga 4s": 6, "the rest": 7}, "states_at_the_fermi_level_per_eV_per_atom_of_its_element": {"Sr 4d": 0.14, "Rh 4d": 0.11, "Ir 5d": 0.15, "Ga 4s": 0.029, "Ga 4p": 0.24}}, "structure": {"cell": {"a": 4.354, "c": 10.125}, "sites": [["Sr", "2a", 0, 0, 0], ["Rh", "2c", 0, 0.5, 0.25], ["Ir", "2d", 0, 0.5, 0.75], ["Ga", "4e", 0, 0, 0.3636]], "relaxed_in": "r²SCAN", "starting_structure": "a calculated one from the Alexandria database"}, "ground_state": {"method": "r²SCAN", "program": "our DFT code", "energy_above_hull_meV_per_atom": 13, "magnetic_order": "none"}, "notes_on_the_results": {"notes": ["Within 1.5 eV of the Fermi level the density of states, per eV and atom and averaged over about 0.1 eV, is highest (1.25) at −1.30 eV. Within 1.5 eV of the Fermi level it is lowest (0.14) at −0.15 eV."]}, "run_times": {"this_property": ["Our DFT code, r²SCAN single point with density of states, 2 runs (5 atoms, 9×9×9 k-mesh, 16×16×16 k-mesh for the density of states): 60 to 65 s each on 4 vCPUs (AMD EPYC).", "Of these, the runs added for the analysis of the shells (methods run: r²SCAN) used 4.3 vCPU-minutes.", "Of these, the runs added for the analysis of the Fermi level (methods run: r²SCAN) used 4.0 vCPU-minutes.", "A calculation may also rest on runs that weren't added for it."]}}